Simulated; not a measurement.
{"formula": "Sr2Ir3CuSn4", "space_group": "P-4m2", "property": "plasma frequency and Fermi velocity", "method": {"name": "r²SCAN", "program": "The DFT code and BoltzTraP2 26.3.1", "known_error": "In our tests on 28 metals, its plasma frequencies missed the measured ones by 13% in the median and were mostly too high, most of all in the magnets Fe and FeSn, at 1.7 and 2.6 times the measured."}, "notes": ["BoltzTraP2 interpolated the bands from 594 irreducible k-points. The sums over the Fermi surface are at 300 K, without spin–orbit coupling. The plasma frequency is Drude's, unscreened. All electrons are taken to have one mean free path λ, which isn't calculated. Correlations that make electrons heavier are left out."], "structure": {"cell": {"a": 4.587, "c": 10.653}, "sites": [["Sr", "2g", 0, 0.5, 0.2452], ["Ir", "1a", 0, 0, 0], ["Ir", "2g", 0, 0.5, 0.6292], ["Cu", "1b", 0.5, 0.5, 0], ["Sn", "1c", 0.5, 0.5, 0.5], ["Sn", "1d", 0, 0, 0.5], ["Sn", "2g", 0, 0.5, 0.8763]], "relaxed_in": "r²SCAN", "starting_structure": "a calculated one from the Alexandria database"}, "values": {"plasma_frequency_eV": 3.82, "rms_fermi_velocity_1e5_m_per_s": 4.5, "resistivity_times_mean_free_path_1e-16_ohm_m2": 16.2, "lowest_plasma_frequency_eV": 2.27, "highest_plasma_frequency_eV": 4.39, "resistivity_times_mean_free_path_along_best_axis_1e-16_ohm_m2": 12.4, "resistivity_times_mean_free_path_along_worst_axis_1e-16_ohm_m2": 41.9}, "ground_state": {"method": "r²SCAN", "program": "dft", "energy_above_hull_meV_per_atom": 45, "magnetic_order": "none"}, "notes_on_the_results": {"notes": ["The plasma frequency is 4.39 eV in the ab plane and 2.27 along c, with a root mean square of 3.82. On their own k-mesh, these sums have 0.62 states per eV and atom at the Fermi level.", "The resistivity times λ is 12.4 × 10⁻¹⁶ Ω m² in the ab plane and 41.9 along c, with a harmonic mean of 16.2."]}, "run_times": {"this_property": ["r²SCAN single point with band energies (10 atoms, 196 k-points, bands at 40 k-points): 33 s on 4 vCPUs (AMD EPYC).", "r²SCAN single point with band energies, 6 runs (10 atoms, 196 k-points): from 17 s (bands at 105 k-points) to 38 s (bands at 320 k-points) on 16 vCPUs (AMD EPYC), summing to 3.0 min.", "BoltzTraP2, band interpolation and Boltzmann transport, 4 runs (10 atoms, 8 bands): from 3 s (40 irreducible k-points) to 8 s (594 irreducible k-points) on 4 vCPUs (AMD EPYC), summing to 21 s.", "Together these used 51 vCPU-minutes."]}}